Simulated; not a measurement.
{"series": "Wet etching by H₂O₂, keeping its O–O bond, with 3 further water molecules: M(OSiH₃)₂(OH)–OSiH₃", "what_changes": "the element M", "about": "These values are gathered from the members' own records, and the series may have further members that aren't given here. A pair of members is compared in the methods that have both. The methods disagree on it if two put it in opposite orders, each by more than any stated margin, and it's otherwise too close to tell if one is within that margin. Signs are counted likewise. A percentage is null where the mean size is within the margin. Agreement between methods doesn't show that they're right.", "quantities": [{"quantity": "the free-energy barrier at 25 °C, in kJ/mol, as the largest rise from the separate reactants, their complex or an intermediate", "methods_and_checks": ["Each cluster is a free molecule, whose name gives the bond that breaks after a dash, or as atoms 1 and 2 of its SMILES, and one step's rate isn't a film's etch rate. The functionals' values are def2-TZVPD single points by PySCF 2.15.1, in SMD water unless another continuum is named, on B3LYP-D4's structures, which a learned potential proposed, and with B3LYP-D4's vibrations. Any CCSD(T) is Psi4 1.11's DLPNO, with MP2's correction to the basis limit and ωB97M-V's solvation. The separate reactants are the cluster alone, and the etchant with its waters, each at 1 mol/L but for water, which is pure. Every method's barrier is along the path whose top is the lowest found by ωB97M-V, though it may start from a minimum beside that path, and every method's highest free energy is on that same path, which needn't be the lowest by the other methods. These calculations missed their check against measurements. ωB97M-V's barriers are 13 kJ/mol (17%) off on average for molecules in water, and order 49 of 53 clearly different pairs rightly, but its differences are about as far off as the measured ones are large. Against films' etch rates it's 27 kJ/mol (30%) off for Si, Ge and their compounds, and 44 (54%) too low for metals' oxides. It orders only 24 of 35 clear pairs of films rightly, and wrongly makes nitride faster than silica in dilute HF, and Ge slower than Si in H₂O₂.", {"for": ["Ti(OSiH₃)₂(OH)–OSiH₃", "Zr(OSiH₃)₂(OH)–OSiH₃", "Hf(OSiH₃)₂(OH)–OSiH₃"], "about": "A metal starts with at most four neighbours here, fewer than it has in many solids, and so may react far more easily than its film. Its levels include its uptake of water, which is taken to be fast, so they aren't like for like with a nonmetal's. It can take up only the case's own few waters, which it shares with any second metal, so it may still have too few."}], "members": [{"member": "Si(OSiH₃)₂(OH)–OSiH₃", "note": "Associative.", "ωB97M-V": 84.6, "PBE0-D3(BJ)": 91.5, "r²SCAN-D4": 81.0, "LC-ωPBE-D3(BJ)": 92.3, "ωB97M-V in C-PCM": 87.2}, {"member": "Ti(OSiH₃)₂(OH)–OSiH₃", "note": "Binding first.", "ωB97M-V": 44.8, "PBE0-D3(BJ)": 43.9, "r²SCAN-D4": 21.5, "LC-ωPBE-D3(BJ)": 46.7, "ωB97M-V in C-PCM": 47.6}, {"member": "Zr(OSiH₃)₂(OH)–OSiH₃", "note": "Binding first.", "ωB97M-V": 36.7, "PBE0-D3(BJ)": 29.2, "r²SCAN-D4": 27.8, "LC-ωPBE-D3(BJ)": 36.3, "ωB97M-V in C-PCM": 54.5}, {"member": "Hf(OSiH₃)₂(OH)–OSiH₃", "note": "Binding first.", "ωB97M-V": 56.1, "PBE0-D3(BJ)": 51.1, "r²SCAN-D4": 50.4, "LC-ωPBE-D3(BJ)": 52.3, "ωB97M-V in C-PCM": 68.3}], "agreement": {"margin": 4.0, "all methods": {"on_each_member's_sign": {"agree": 4, "disagree": 0}, "on_each_pair's_order": {"agree": 5, "disagree": 1}}, "PBE0-D3(BJ) against ωB97M-V": {"on_each_member's_sign": {"agree": 4, "disagree": 0}, "on_each_pair's_order": {"agree": 6, "disagree": 0}, "mean_difference": -1.62, "mean_absolute_difference_as_percent_of_the_mean_size": 9.1, "mean_absolute_difference_in_changes_between_members_as_percent_of_their_mean_size": 30.5}, "r²SCAN-D4 against ωB97M-V": {"on_each_member's_sign": {"agree": 4, "disagree": 0}, "on_each_pair's_order": {"agree": 5, "disagree": 1}, "mean_difference": -10.4, "mean_absolute_difference_as_percent_of_the_mean_size": 18.7, "mean_absolute_difference_in_changes_between_members_as_percent_of_their_mean_size": 40.2}, "LC-ωPBE-D3(BJ) against ωB97M-V": {"on_each_member's_sign": {"agree": 4, "disagree": 0}, "on_each_pair's_order": {"agree": 6, "disagree": 0}, "mean_difference": 1.35, "mean_absolute_difference_as_percent_of_the_mean_size": 6.2, "mean_absolute_difference_in_changes_between_members_as_percent_of_their_mean_size": 23.7}, "ωB97M-V in C-PCM against ωB97M-V": {"on_each_member's_sign": {"agree": 4, "disagree": 0}, "on_each_pair's_order": {"agree": 5, "disagree": 1}, "mean_difference": 8.85, "mean_absolute_difference_as_percent_of_the_mean_size": 15.9, "mean_absolute_difference_in_changes_between_members_as_percent_of_their_mean_size": 35.5}}}, {"quantity": "the path's highest free energy above the separate reactants at 25 °C, in kJ/mol", "methods_and_checks": ["Each cluster is a free molecule, whose name gives the bond that breaks after a dash, or as atoms 1 and 2 of its SMILES, and one step's rate isn't a film's etch rate. The functionals' values are def2-TZVPD single points by PySCF 2.15.1, in SMD water unless another continuum is named, on B3LYP-D4's structures, which a learned potential proposed, and with B3LYP-D4's vibrations. Any CCSD(T) is Psi4 1.11's DLPNO, with MP2's correction to the basis limit and ωB97M-V's solvation. The separate reactants are the cluster alone, and the etchant with its waters, each at 1 mol/L but for water, which is pure. Every method's barrier is along the path whose top is the lowest found by ωB97M-V, though it may start from a minimum beside that path, and every method's highest free energy is on that same path, which needn't be the lowest by the other methods. These calculations missed their check against measurements. ωB97M-V's barriers are 13 kJ/mol (17%) off on average for molecules in water, and order 49 of 53 clearly different pairs rightly, but its differences are about as far off as the measured ones are large. Against films' etch rates it's 27 kJ/mol (30%) off for Si, Ge and their compounds, and 44 (54%) too low for metals' oxides. It orders only 24 of 35 clear pairs of films rightly, and wrongly makes nitride faster than silica in dilute HF, and Ge slower than Si in H₂O₂.", {"for": ["Ti(OSiH₃)₂(OH)–OSiH₃", "Zr(OSiH₃)₂(OH)–OSiH₃", "Hf(OSiH₃)₂(OH)–OSiH₃"], "about": "A metal starts with at most four neighbours here, fewer than it has in many solids, and so may react far more easily than its film. Its levels include its uptake of water, which is taken to be fast, so they aren't like for like with a nonmetal's. It can take up only the case's own few waters, which it shares with any second metal, so it may still have too few."}], "members": [{"member": "Si(OSiH₃)₂(OH)–OSiH₃", "ωB97M-V": 84.6, "PBE0-D3(BJ)": 91.5, "r²SCAN-D4": 81.0, "LC-ωPBE-D3(BJ)": 92.3, "ωB97M-V in C-PCM": 87.2}, {"member": "Ti(OSiH₃)₂(OH)–OSiH₃", "ωB97M-V": 44.8, "PBE0-D3(BJ)": 43.9, "r²SCAN-D4": 21.5, "LC-ωPBE-D3(BJ)": 46.7, "ωB97M-V in C-PCM": 47.6}, {"member": "Zr(OSiH₃)₂(OH)–OSiH₃", "ωB97M-V": 10.6, "PBE0-D3(BJ)": 14.6, "r²SCAN-D4": -1.5, "LC-ωPBE-D3(BJ)": 13.3, "ωB97M-V in C-PCM": 11.4}, {"member": "Hf(OSiH₃)₂(OH)–OSiH₃", "ωB97M-V": 9.2, "PBE0-D3(BJ)": 18.1, "r²SCAN-D4": -1.3, "LC-ωPBE-D3(BJ)": 11.4, "ωB97M-V in C-PCM": 2.0}], "agreement": {"margin": 4.0, "all methods": {"on_each_member's_sign": {"agree": 2, "disagree": 0, "too_close_to_tell": 2}, "on_each_pair's_order": {"agree": 5, "disagree": 0, "too_close_to_tell": 1}}, "PBE0-D3(BJ) against ωB97M-V": {"on_each_member's_sign": {"agree": 4, "disagree": 0}, "on_each_pair's_order": {"agree": 5, "disagree": 0, "too_close_to_tell": 1}, "mean_difference": 4.73, "mean_absolute_difference_as_percent_of_the_mean_size": 13.9, "mean_absolute_difference_in_changes_between_members_as_percent_of_their_mean_size": 12.4}, "r²SCAN-D4 against ωB97M-V": {"on_each_member's_sign": {"agree": 2, "disagree": 0, "too_close_to_tell": 2}, "on_each_pair's_order": {"agree": 5, "disagree": 0, "too_close_to_tell": 1}, "mean_difference": -12.4, "mean_absolute_difference_as_percent_of_the_mean_size": 33.2, "mean_absolute_difference_in_changes_between_members_as_percent_of_their_mean_size": 23.3}, "LC-ωPBE-D3(BJ) against ωB97M-V": {"on_each_member's_sign": {"agree": 4, "disagree": 0}, "on_each_pair's_order": {"agree": 5, "disagree": 0, "too_close_to_tell": 1}, "mean_difference": 3.63, "mean_absolute_difference_as_percent_of_the_mean_size": 9.7, "mean_absolute_difference_in_changes_between_members_as_percent_of_their_mean_size": 6.9}, "ωB97M-V in C-PCM against ωB97M-V": {"on_each_member's_sign": {"agree": 3, "disagree": 0, "too_close_to_tell": 1}, "on_each_pair's_order": {"agree": 5, "disagree": 0, "too_close_to_tell": 1}, "mean_difference": -0.25, "mean_absolute_difference_as_percent_of_the_mean_size": 9.0, "mean_absolute_difference_in_changes_between_members_as_percent_of_their_mean_size": 12.2}}}, {"quantity": "the free energy of the whole reaction with the neutral reagent, between separate molecules with no explicit water at 25 °C, in kJ/mol", "methods_and_checks": ["Each cluster is a free molecule, whose name gives the bond that breaks after a dash, or as atoms 1 and 2 of its SMILES, and one step's rate isn't a film's etch rate. The functionals' values are def2-TZVPD single points by PySCF 2.15.1, in SMD water unless another continuum is named, on B3LYP-D4's structures, which a learned potential proposed, and with B3LYP-D4's vibrations. Any CCSD(T) is Psi4 1.11's DLPNO, with MP2's correction to the basis limit and ωB97M-V's solvation. The separate reactants are the cluster alone, and the etchant with its waters, each at 1 mol/L but for water, which is pure.", "Against eight measured equilibria, ωB97M-V's net reactions are 28 kJ/mol (109%) too favourable for the four in which HF replaces a borate's OH, and 6 (47%) off on average for the rest."], "members": [{"member": "Si(OSiH₃)₂(OH)–OSiH₃", "ωB97M-V": 28.9, "PBE0-D3(BJ)": 32.4, "r²SCAN-D4": 26.4, "LC-ωPBE-D3(BJ)": 35.0, "CCSD(T)": 30.0, "ωB97M-V in C-PCM": 28.4}, {"member": "Ti(OSiH₃)₂(OH)–OSiH₃", "ωB97M-V": 14.5, "PBE0-D3(BJ)": 17.5, "r²SCAN-D4": 4.9, "LC-ωPBE-D3(BJ)": 20.4, "CCSD(T)": 14.0, "ωB97M-V in C-PCM": 14.9}, {"member": "Zr(OSiH₃)₂(OH)–OSiH₃", "ωB97M-V": 13.3, "PBE0-D3(BJ)": 16.3, "r²SCAN-D4": 7.0, "LC-ωPBE-D3(BJ)": 18.9, "CCSD(T)": 10.7, "ωB97M-V in C-PCM": 12.7}, {"member": "Hf(OSiH₃)₂(OH)–OSiH₃", "ωB97M-V": 12.3, "PBE0-D3(BJ)": 15.6, "r²SCAN-D4": 6.6, "LC-ωPBE-D3(BJ)": 18.0, "CCSD(T)": 10.5, "ωB97M-V in C-PCM": 11.5}], "agreement": {"margin": 4.0, "all methods": {"on_each_member's_sign": {"agree": 4, "disagree": 0}, "on_each_pair's_order": {"agree": 3, "disagree": 0, "too_close_to_tell": 3}}, "PBE0-D3(BJ) against ωB97M-V": {"on_each_member's_sign": {"agree": 4, "disagree": 0}, "on_each_pair's_order": {"agree": 3, "disagree": 0, "too_close_to_tell": 3}, "mean_difference": 3.2, "mean_absolute_difference_as_percent_of_the_mean_size": 18.6, "mean_absolute_difference_in_changes_between_members_as_percent_of_their_mean_size": 3.5}, "r²SCAN-D4 against ωB97M-V": {"on_each_member's_sign": {"agree": 4, "disagree": 0}, "on_each_pair's_order": {"agree": 3, "disagree": 0, "too_close_to_tell": 3}, "mean_difference": -6.03, "mean_absolute_difference_as_percent_of_the_mean_size": 34.9, "mean_absolute_difference_in_changes_between_members_as_percent_of_their_mean_size": 42.9}, "LC-ωPBE-D3(BJ) against ωB97M-V": {"on_each_member's_sign": {"agree": 4, "disagree": 0}, "on_each_pair's_order": {"agree": 3, "disagree": 0, "too_close_to_tell": 3}, "mean_difference": 5.82, "mean_absolute_difference_as_percent_of_the_mean_size": 33.8, "mean_absolute_difference_in_changes_between_members_as_percent_of_their_mean_size": 3.3}, "CCSD(T) against ωB97M-V": {"on_each_member's_sign": {"agree": 4, "disagree": 0}, "on_each_pair's_order": {"agree": 3, "disagree": 0, "too_close_to_tell": 3}, "mean_difference": -0.95, "mean_absolute_difference_as_percent_of_the_mean_size": 8.7, "mean_absolute_difference_in_changes_between_members_as_percent_of_their_mean_size": 24.3}, "ωB97M-V in C-PCM against ωB97M-V": {"on_each_member's_sign": {"agree": 4, "disagree": 0}, "on_each_pair's_order": {"agree": 3, "disagree": 0, "too_close_to_tell": 3}, "mean_difference": -0.375, "mean_absolute_difference_as_percent_of_the_mean_size": 3.3, "mean_absolute_difference_in_changes_between_members_as_percent_of_their_mean_size": 7.3}}}]}